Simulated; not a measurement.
{"formula": "RbScIn2Cl6", "space_group": "R-3", "property": "effective masses", "method": {"name": "r²SCAN+rVV10 without spin–orbit coupling or phonons, as the bare bands' conductivity masses, averaged over each edge's carriers at 300 K", "program": "The DFT code and BoltzTraP2 26.3.1"}, "notes": ["A carrier's mass is the harmonic mean over directions.", "The distance to the next band is the least at one k-point, among the states within 0.1 eV of the edge.", "Coordinates of k are in the reciprocal axes of the conventional cell.", "The remaining notes are on the crystal's structure and ground state.", "The gap of a halide in r²SCAN+rVV10 is typically 25 to 35% too narrow, by our tests."], "caution": "Some of these results are doubtful; see the notes after them.", "values": {"electron_mass_mₑ": 4.6, "electron_masses_by_direction_mₑ": {"in the ab plane": 5.5, "along c": 3.5}, "electron_density_of_states_mass_mₑ": 8.2, "effective_density_of_conduction_states_at_300_K_per_cm3": 5.9e+20, "conduction_bottom_at": "Γ", "distance_to_the_next_conduction_band_eV": 0.0, "hole_mass_mₑ": 3.7, "hole_masses_by_direction_mₑ": {"in the ab plane": 3.4, "along c": 4.5}, "hole_density_of_states_mass_mₑ": 3.5, "effective_density_of_valence_states_at_300_K_per_cm3": 1.7e+20, "valence_top_at": "zone-boundary point k = (0, 0, 1.5)", "distance_to_the_next_valence_band_eV": 0.11}, "structure": {"cell": {"a": 8.134, "c": 15.987}, "sites": [["Rb", "3a", 0, 0, 0], ["Sc", "3b", 0, 0, 0.5], ["In", "6c", 0, 0, 0.2664], ["Cl", "18f", 0.0315, 0.2596, 0.5926]], "relaxed_in": "r²SCAN+rVV10", "starting_structure": "a calculated one from the Alexandria database"}, "ground_state": {"method": "r²SCAN+rVV10", "program": "dft", "energy_above_hull_meV_per_atom": 32, "magnetic_order": "none"}, "notes_on_the_results": {"notes": ["Two bands meet at the conduction bottom, to within 5 meV.", "HSE06 puts the conduction bottom at zone-boundary point k = (0, 0.5, 1), so the electrons' masses may differ from these.", "The remaining notes are on the crystal's structure and ground state.", "The crystal's relaxation moved far from the starting structure.", "The crystal's relaxation began in space group R3 with 10 atoms in the primitive cell, and ended within 0.03 Å of the higher symmetry of space group R-3."], "on_the_method": {"known_error": "We have no test on bands as narrow as its electrons' and holes', whose masses depend strongly on the functional, and whose real carriers often hop as small polarons."}}, "run_times": {"this_property": ["r²SCAN+rVV10 single point with band energies (10 atoms, 50 k-points, bands at 30 k-points): 34 s on 4 vCPUs (Intel Xeon).", "r²SCAN+rVV10 single point with band energies, 4 runs (10 atoms, 50 k-points): from 16 s to 42 s (both of those: bands at 320 k-points) on 16 vCPUs, summing to 1.7 min.", "BoltzTraP2, band interpolation and Boltzmann transport (10 atoms, 5 bands, 395 irreducible k-points): 4 s on 4 vCPUs (Intel Xeon).", "Together these used 30 vCPU-minutes."]}}